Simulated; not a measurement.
{"formula": "Cu2Zn(PO4)(OH)3·2H2O", "space_group": "P2_1/c", "property": "relaxed structure and formation energy", "method": {"name": "r²SCAN", "program": "dft", "known_error": "On oxides and halides in our tests, it missed measured formation enthalpies by 0.07 eV per atom and volumes by 1% on average. Its competing phases and elements may have used any of our builds. Put on one zero, their energies agreed within 0.13 meV per atom in nine of ten, but about one magnetic run in fifty ended in another state."}, "notes": ["The hull is built from a list of measured and predicted phases of these elements, in the same method. Most of those were relaxed by a learned potential and then loosely by DFT, which in a few left the potential's cell as it was.", "In our tests the cohesive energies of 22 transition metals missed by 0.4 eV per atom on average, and a compound carries its elements' errors in proportion.", "The formation energy leaves out zero-point energy, which matters with so much hydrogen.", "A label such as Cu1 counts that element's sites, in the structure's order.", "Our list of phases has no other structure of this formula, so none was compared.", "r²SCAN can choose the wrong magnetic order, or give one to a crystal that really has none."], "caution": "Some of these results are doubtful; see the notes after them.", "values": {"formation_energy_eV_per_atom": -1.307, "energy_above_hull_meV_per_atom": 8, "cohesive_energy_eV_per_atom": 4.03, "band_gap_eV": 1.41, "gap_is_direct": true, "least_direct_gap_eV": 1.41, "density_g_per_cm3": 3.44, "volume_Å3_per_atom": 9.05, "magnetic_order": "antiferromagnetic", "kind_of_order_is_decided_in_this_method": true, "net_moment_μB_per_formula_unit": 0.0, "dimensions_of_bonding": 3, "is_polar": false, "nearest_neighbours_Å": {"H–O": 0.97, "P–O": 1.54, "Cu–O": 1.93, "Zn–O": 1.93}, "neighbours": {"Cu1 and Cu2": "6 O (4 at 1.93 to 2.04 and 2 at 2.35 to 2.57 Å)", "Zn": "4 O (2 at 1.93 and 2 at 1.96 Å) [ZnO₄ tetrahedron, angles 104 to 115°]", "H1, H2 and H7": "1 O at 0.98 to 1.00 Å, facing 1 O at 1.63 to 1.74 Å (O–H···O 162 to 168°)", "H3, H4 and H5": "1 O at 0.97 to 0.98 Å, facing 1 O at 1.76 to 1.90 Å (O–H···O 160 to 173°)", "H6": "1 O at 0.97 Å, facing 1 O at 2.41 Å (O–H···O 154°)", "P": "4 O (2 at 1.54 and 2 at 1.55 Å)", "O1": "1 H at 0.98 Å and 3 Cu (1 at 1.96, 1 at 1.99 and 1 at 2.04 Å)", "O2": "1 H at 0.98 Å and 2 Cu at 1.93 and 1.94 Å (Cu–O–Cu 99°)", "O3": "2 H at 0.97 and 1.00 Å (106° apart) and 1 Cu at 2.49 Å", "O4": "1 H at 0.99 Å, 1 Zn at 1.96 Å and 2 Cu at 1.98 and 2.02 Å", "O5": "2 H at 0.97 and 0.98 Å (106° apart) and 2 Cu at 2.35 and 2.57 Å (Cu–O–Cu 83°)", "O6": "1 P at 1.55 Å and 2 Cu at 1.97 and 2.54 Å", "O7, O8 and O9": "1 P at 1.54 to 1.55 Å and 1 Zn at 1.93 to 1.96 Å (P–O–Zn 118 to 131°)"}, "shortest_distances_of_other_pairs_Å": {"Cu–Cu": 2.93, "Cu–Zn": 3.42}, "lowest_mixture_of_other_formulas": [{"formula": "Zn3(PO4)2·4H2O", "space_group": "P-1", "share_of_atoms": 0.417, "formation_energy_eV_per_atom": -1.624, "structure_is_by_analogy": true}, {"formula": "H2O", "space_group": "Cmc2_1", "share_of_atoms": 0.312, "formation_energy_eV_per_atom": -1.045, "structure_is_from": "the Materials Project"}, {"formula": "Cu9O2(PO4)4(OH)2", "space_group": "P-1", "share_of_atoms": 0.146, "formation_energy_eV_per_atom": -1.475, "structure_is_from": "the Materials Project"}, {"formula": "CuO", "space_group": "C2/c", "share_of_atoms": 0.125, "formation_energy_eV_per_atom": -0.771, "structure_is_from": "the Materials Project"}], "energy_above_that_mixture_meV_per_atom": 8}, "measured": ["Measured: volume 9.18 Å³/atom (296 K, diffraction)."], "structure": {"cell": {"a": 7.467, "b": 10.172, "c": 9.751, "beta": 102.24}, "sites": [["Cu", "4e", 0.0065, 0.0694, 0.3655], ["Cu", "4e", 0.0436, 0.2486, 0.6401], ["Zn", "4e", 0.4322, 0.075, 0.2881], ["H", "4e", 0.136, 0.0173, 0.1527], ["H", "4e", 0.1604, 0.6795, 0.6191], ["H", "4e", 0.1871, 0.1417, 0.8971], ["H", "4e", 0.2286, 0.6125, 0.9823], ["H", "4e", 0.2442, 0.6876, 0.2871], ["H", "4e", 0.2732, 0.6152, 0.5175], ["H", "4e", 0.3031, 0.0948, 0.7907], ["P", "4e", 0.439, 0.2034, 0.5838], ["O", "4e", 0.0966, 0.5939, 0.9639], ["O", "4e", 0.1225, 0.7157, 0.2362], ["O", "4e", 0.1546, 0.6136, 0.5425], ["O", "4e", 0.1647, 0.0846, 0.2276], ["O", "4e", 0.179, 0.0937, 0.8095], ["O", "4e", 0.2299, 0.2178, 0.5276], ["O", "4e", 0.4678, 0.6581, 0.0345], ["O", "4e", 0.4781, 0.1034, 0.7054], ["O", "4e", 0.4773, 0.6624, 0.3626]], "relaxed_in": "r²SCAN", "before_relaxation": {"source": "a calculated one from the Materials Project", "space_group": "P2_1/c", "cell": {"a": 7.53, "b": 10.349, "c": 9.892, "beta": 101.91}, "sites": [["Cu", "4e", 0.0083, 0.0709, 0.3681], ["Cu", "4e", 0.0455, 0.2463, 0.6439], ["Zn", "4e", 0.4335, 0.0765, 0.2908], ["H", "4e", 0.1351, 0.0197, 0.1533], ["H", "4e", 0.1551, 0.6798, 0.616], ["H", "4e", 0.1843, 0.1326, 0.8983], ["H", "4e", 0.2305, 0.6119, 0.9832], ["H", "4e", 0.2441, 0.6914, 0.2827], ["H", "4e", 0.2684, 0.6216, 0.5113], ["H", "4e", 0.3034, 0.0941, 0.7896], ["P", "4e", 0.4381, 0.2014, 0.5869], ["O", "4e", 0.0978, 0.5935, 0.9631], ["O", "4e", 0.1208, 0.7176, 0.2323], ["O", "4e", 0.1539, 0.6123, 0.5419], ["O", "4e", 0.1654, 0.0855, 0.2287], ["O", "4e", 0.1782, 0.0916, 0.8081], ["O", "4e", 0.2308, 0.2201, 0.5303], ["O", "4e", 0.4673, 0.6578, 0.0307], ["O", "4e", 0.4715, 0.0993, 0.7049], ["O", "4e", 0.4725, 0.6684, 0.3556]]}}, "notes_on_the_results": {"notes": ["DFT reaches this structure both by itself and after a learned potential has taken the relaxation's first steps. No distortion of lower symmetry was looked for, except any that an order of spins or orbitals brings, so the crystal may be unstable against one.", "Through its 6 O, Cu1 shares edges with 4 Cu, and corners with 1 Zn and 1 P. Through its 6 O, Cu2 shares edges with 3 Cu, and corners with 1 Zn and 1 P. Through its 4 O, Zn shares corners with 2 Cu and 3 P. Through its 4 O, P shares corners with 2 Cu and 3 Zn.", "The formation energy is relative to fcc Cu, hcp Zn, H₂ molecules, black P (measured enthalpies usually start from red P or else from white P, which lies higher) and O₂ molecules.", "The relaxed crystal is itself among the listed phases, one from the Materials Project, and the Materials Project or the COD lists a sample in its space group.", "The band gap is direct, at the zone-boundary point k = (0.5, 0, 0). Here k is in the reciprocal axes of the conventional cell.", "Without a U, the gap in r²SCAN of a compound with moments on an open d shell can be several times too narrow."]}, "run_times": {"relaxation_and_ground_state": ["The learned potential PET-MAD, first guess at the structure, which DFT may not use (80 atoms): 30 s on 4 vCPUs (AMD EPYC).", "r²SCAN single point, 56 runs: from 9 s (80 atoms, 12 k-points, light settings) to 52 s (80 atoms, 12 k-points, spin-polarised, light settings) on 16 vCPUs (AMD EPYC), summing to 21 min.", "r²SCAN relaxation, 8 runs (80 atoms, spin-polarised): from 37 s (12 k-points, 6 steps) to 2.4 min (60 k-points, 2 steps) on 16 vCPUs (AMD EPYC), summing to 11 min.", "r²SCAN single point with band energies, 2 runs (80 atoms, 60 k-points, spin-polarised): 2.1 min (bands at 17 k-points) and 3.3 min (bands at 63 k-points) on 16 vCPUs (AMD EPYC).", "Together these used 9.9 vCPU-hours."]}}